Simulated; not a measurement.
{"formula": "TiTa5Ir2", "space_group": "P-4m2", "property": "electric field gradients and quadrupole couplings", "method": {"name": "r²SCAN", "program": "dft", "known_error": "These runs use's own PAW data, which differ from the ground state's."}, "notes": ["The gradients are for atoms at rest. Vzz is the tensor's principal value of largest size. A coupling is the size of eQVzz/h, for the isotope's tabulated quadrupole moment Q (Stone, IAEA, INDC(NDS)-0833, 2021). A site's number counts its element's sites in the structure's order.", "Spin–orbit coupling is left out, which can move the gradients at and beside Ta and Ir. In our tests it moved some heavy elements' by next to nothing, and Bi's in Bi₂Se₃ by over half."], "caution": "Some of these results are doubtful; see the notes after them.", "values": {"sites": {"Ti": {"Vzz_1e21_V_per_m2": 1.32, "asymmetry": 0.0, "isotope": "49Ti", "quadrupole_coupling_size_MHz": 7.87, "highest_NQR_line_MHz": 1.69}, "Ta1": {"Vzz_1e21_V_per_m2": 24.6, "asymmetry": 0.0, "isotope": "181Ta", "quadrupole_coupling_size_MHz": 1884, "highest_NQR_line_MHz": 404}, "Ta2": {"Vzz_1e21_V_per_m2": 17.3, "asymmetry": 0.21, "isotope": "181Ta", "quadrupole_coupling_size_MHz": 1326, "highest_NQR_line_MHz": 283}, "Ir": {"Vzz_1e21_V_per_m2": 3.75, "asymmetry": 0.83, "Vzz_axis": "at right angles to c", "isotope": "191Ir", "quadrupole_coupling_size_MHz": 74.1, "highest_NQR_line_MHz": 41.1}}}, "structure": {"cell": {"a": 5.128, "c": 5.084}, "sites": [["Ti", "1a", 0, 0, 0], ["Ta", "1d", 0, 0, 0.5], ["Ta", "4k", 0.2501, 0.5, 0.2471], ["Ir", "2g", 0, 0.5, 0.749]], "relaxed_in": "r²SCAN", "starting_structure": "a calculated one from the Open Quantum Materials Database"}, "ground_state": {"method": "r²SCAN", "program": "dft", "energy_above_hull_meV_per_atom": 0, "magnetic_order": "none"}, "notes_on_the_results": {"notes": ["By Löwdin's projections in the DFT code, Ir's d orbitals hold 7.81 electrons, and dxy + dx²−y² − (dxz + dyz)/2 − dz² is −0.02, with z along the axis of Vzz. These counts move charge from anions to cations, so they compare only between sites with like neighbours, and to about 0.03 electron. A positive imbalance makes Vzz more positive, but uneven p orbitals, which aren't counted, often outweigh it.", "The gradient at Ir is less sure than the known error says.", "At Ti, Ta1 and Ta2, a coarser mesh of k-points may change the gradient by up to a quarter, or by 0.04 × 10²¹ V/m² where it is small.", "Where the asymmetry is near 1, Vzz's sign and axis say little."]}, "run_times": {"this_property": ["r²SCAN single point with electric field gradients (8 atoms, 2,816 k-points): 3.0 min on 4 vCPUs (Intel Xeon).", "r²SCAN single point with electric field gradients on a coarser k-mesh as a check (8 atoms, 1,372 k-points): 2.2 min on 4 vCPUs (Intel Xeon).", "r²SCAN single point (8 atoms, 640 k-points): 30 s on 4 vCPUs (AMD EPYC).", "Together these used 23 vCPU-minutes."]}}